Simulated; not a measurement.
{"formula": "BaSr10Ca2", "space_group": "Fmmm", "property": "Bader charges", "method": {"name": "r²SCAN, with Bader's analysis of the density", "program": "our DFT code", "known_error": "In our tests on over 100 crystals, our DFT code's and VASP's mean charges of an element differed by 0.01 e in the median, and by about 0.3 e at most, in perchlorates, where our DFT code's match a calculation with all the electrons."}, "notes": ["Sites are numbered by element in the order of the structure's list, and are given only where an element's atoms differ by 0.05 e or more.", "A Bader charge is not an oxidation state: in a salt it's usually smaller, and in an alloy it also counts how the atoms share the space.", "Our own script averages the atoms' charges, and gives any maximum of the density on a bond between two like atoms of a non-metal or metalloid to those atoms.", "Electrons between the atoms, as in an electride, count as an atom's unless the density has a maximum there."], "caution": "Some of these results are doubtful; see the notes after them.", "values": {"mean_charges_e": {"Ba": 1.02, "Sr": 0.19, "Ca": null}, "charges_of_unlike_sites_e": {"Sr1": -0.43, "Sr2": 0.19, "Sr3": 0.51}, "mean_basin_volumes_Å3": {"Ba": 50.1, "Sr": 54.0, "Ca": 70.5}, "electrons_outside_the_atoms_per_formula_unit": null}, "structure": {"cell": {"a": 7.755, "b": 19.713, "c": 19.748}, "sites": [["Ba", "4a", 0, 0, 0], ["Sr", "8e", 0.25, 0.25, 0], ["Sr", "16m", 0, 0.1047, 0.3917], ["Sr", "16m", 0, 0.1746, 0.1797], ["Ca", "8d", 0.25, 0, 0.25]], "relaxed_in": "r²SCAN", "starting_structure": "a calculated one from the Alexandria database"}, "ground_state": {"method": "r²SCAN", "program": "our DFT code", "energy_above_hull_meV_per_atom": 62, "magnetic_order": "antiferromagnetic"}, "notes_on_the_results": {"notes": ["The density has maxima away from the nuclei, whose 1.15 electrons per formula unit belong to no atom.", "Some are so faint that a small change of the density could remove them. Ca has −0.90 e with them and about −1.16 without, so its charge is not settled.", "The basins leave out 3% of the cell, where the density is under 0.001 electrons per bohr³ or belongs to no atom.", "The remaining notes are on the crystal's structure and ground state.", "DFT often gives a metal weak moments that the real one lacks, so this one's may not be real.", "Relaxing the crystal in its magnetic order failed or led to another order, so its structure is not its own minimum."]}, "run_times": {"this_property": ["Our DFT code, r²SCAN single point with Bader charges (26 atoms, 64 k-points, spin-polarised): 24 min on 16 vCPUs (AMD EPYC)."]}}